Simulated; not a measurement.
{"formula": "C14H24N2O16S2", "space_group": "P-1", "property": "band gap", "method": {"name": "HSE06, without phonons or spin–orbit coupling, but for the values that name the coupling", "program": "dft", "known_error": "In our tests on crystals of molecules or rare-gas atoms, HSE06's gap was 2 to 4.6 eV narrower than our G₀W₀'s and 3.8 narrower than one measured band gap, though 0.3 above one edge of absorption."}, "notes": ["HSE06's band edges were sought on its k-mesh, at points where the ground state's bands lie at or near their edges, and where its own levels pointed to a narrower gap. So a place that symmetry doesn't fix is usually taken from those bands, and is only rough.", "Coordinates of k are in the reciprocal axes of the conventional cell."], "values": {"band_gap_eV": 4.2, "gap_type": "indirect", "valence_top_at": "zone-boundary point k = (0, 0.5, 0.5)", "conduction_bottom_at": "zone-boundary point k = (0.5, 0.5, 0)", "least_direct_gap_eV": 4.26, "least_direct_gap_at": "near k = (−0.2, 0.34, 0.22)", "band_gap_with_spin_orbit_eV": 4.2}, "structure": {"cell": {"a": 6.976, "b": 6.97, "c": 11.237, "alpha": 78.76, "beta": 79.6, "gamma": 78.31}, "sites": [["C", "2i", 0.0757, 0.1526, 0.2198], ["C", "2i", 0.1183, 0.2789, 0.1113], ["C", "2i", 0.122, 0.9465, 0.2235], ["C", "2i", 0.2087, 0.2014, 0.0046], ["C", "2i", 0.2116, 0.8676, 0.1194], ["C", "2i", 0.2558, 0.9932, 0.0092], ["C", "2i", 0.3493, 0.9122, 0.8978], ["H", "2i", 0.0057, 0.2125, 0.3024], ["H", "2i", 0.0803, 0.4383, 0.1067], ["H", "2i", 0.195, 0.4313, 0.6456], ["H", "2i", 0.2483, 0.7086, 0.1217], ["H", "2i", 0.3104, 0.2412, 0.8378], ["H", "2i", 0.3078, 0.5468, 0.535], ["H", "2i", 0.3433, 0.0626, 0.5927], ["H", "2i", 0.308, 0.4455, 0.313], ["H", "2i", 0.4568, 0.6758, 0.8306], ["H", "2i", 0.4148, 0.9115, 0.4201], ["H", "2i", 0.4728, 0.543, 0.6696], ["H", "2i", 0.4778, 0.144, 0.3875], ["O", "2i", 0.0644, 0.5935, 0.3284], ["O", "2i", 0.1023, 0.1271, 0.5672], ["O", "2i", 0.2482, 0.3264, 0.901], ["O", "2i", 0.2525, 0.7596, 0.424], ["O", "2i", 0.3296, 0.4465, 0.6076], ["O", "2i", 0.3858, 0.0217, 0.7983], ["O", "2i", 0.3912, 0.7181, 0.9112], ["O", "2i", 0.4454, 0.3758, 0.303], ["N", "2i", 0.4894, 0.0015, 0.5646], ["S", "2i", 0.078, 0.7836, 0.3622]], "relaxed_in": "r²SCAN+rVV10", "starting_structure": "a measured one from the Crystallography Open Database"}, "ground_state": {"method": "r²SCAN+rVV10", "program": "dft", "energy_above_hull_meV_per_atom": 138, "band_gap_eV": 3.38, "magnetic_order": "none"}, "notes_on_the_results": {"notes": ["Spin–orbit coupling doesn't change the gap in r²SCAN on this structure, and so is taken not to change HSE06's.", "The remaining notes are on the crystal's structure and ground state.", "Its volume ends 6% smaller than in the measured structure from which it began. The calculation leaves out thermal and zero-point expansion."]}, "run_times": {"this_property": ["HSE06 single point with band energies (58 atoms, 18 k-points, bands at 7 k-points): 28 s on 32 vCPUs (Intel Xeon).", "r²SCAN single point, 2 runs (58 atoms): 4 s (24 k-points) and 12 s (90 k-points) on 16 vCPUs (AMD EPYC).", "r²SCAN single point with band energies, 2 runs (58 atoms, 24 k-points): 12 s (bands at 44 k-points) and 30 s (bands at 105 k-points) on 16 vCPUs (AMD EPYC).", "r²SCAN+SOC single point with band energies (58 atoms, 24 k-points, with a search for the band edges over many further k-points): 19 s on 16 vCPUs (AMD EPYC).", "Together these used 35 vCPU-minutes.", "Of these, the runs added for a study of the band edges with spin–orbit coupling (methods run: r²SCAN, r²SCAN+SOC) used 21 vCPU-minutes.", "A calculation may also rest on runs that weren't added for it."]}}